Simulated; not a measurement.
{"formula": "Na2MnGeF6", "space_group": "R3", "property": "magnetocrystalline anisotropy and orbital moments", "method": {"name": "r²SCAN with spin–orbit coupling, in the projected form, by second variation", "program": "dft", "known_error": "On insulators with first-row d³ or high-spin d⁵ ions in our tests, it missed the measured anisotropy by up to 0.35 meV per magnetic atom. On eight of those in the DFT code, second variation missed by up to 0.13 meV, which was half of that crystal's measured value, and gave the wrong sign for one with a tiny anisotropy. r²SCAN has no unique form for spins that can tilt. On 60 random magnets with small cells, in the DFT code but with older PAW data and coarser k-meshes, the spin–orbit part in its multicollinear form, which we trust less, differed from the projected form's by a median of 21%, and had the other sign for 6. In the projected form, second variation came within 10% of self-consistent runs for 56 of the 58 of those that had both."}, "notes": ["These values belong to the calculated collinear order, which may well not be the real one, and another order would have others.", "The anisotropy is for 0 K, and includes the dipolar energy. We haven't tested the orbital moments against measurements.", "An element's sites are numbered as they come in the structure.", "The remaining notes are on the crystal's structure and ground state.", "In our tests on five chlorides and bromides, the gap in r²SCAN with a U was up to 1.5 eV too narrow. We have tested no fluoride, whose gap may be several eV too narrow.", "r²SCAN+U can choose the wrong magnetic order, or give one to a crystal that really has none."], "caution": "Some of these results are doubtful; see the notes after them.", "values": {"anisotropy_constant_MJ_per_m3": -0.0003, "anisotropy_energy_meV_per_magnetic_atom": -0.0003, "easy_plane_at_right_angles_to": "c", "direction_is_clear_of_the_known_error": false, "spin_magnetisation_T": 0.43, "orbital_moments_μB": {"spins along c": {"Mn": 0.002}, "spins along a": {"Mn": 0.002}}}, "structure": {"cell": {"a": 5.734, "c": 14.333}, "sites": [["Na", "3a", 0, 0, 0], ["Na", "3a", 0, 0, 0.5012], ["Mn", "3a", 0, 0, 0.716], ["Ge", "3a", 0, 0, 0.2179], ["F", "9b", 0.0661, 0.7073, 0.7877], ["F", "9b", 0.0549, 0.3871, 0.2858]], "relaxed_in": "r²SCAN+U (U = 1.7 eV on Mn)", "starting_structure": "a calculated one from the Alexandria database"}, "ground_state": {"method": "r²SCAN+U", "program": "dft", "energy_above_hull_meV_per_atom": 143, "magnetic_order": "ferromagnetic", "kind_of_order_is_decided_in_this_method": false}, "notes_on_the_results": {"notes": ["Spin–orbit coupling is added to the collinear state by second variation. In r²SCAN the spin moments within atomic spheres are Mn 4.24, F2 0.03 μB. This calculation leaves out the U, so its moments and gap differ from the ground state's. Without spin–orbit coupling, and on a rough k-mesh, the gap is about 3.2 eV.", "The spins come out lying in the plane at right angles to c. Along c they cost 0.0003 meV per magnetic atom more, so K = −0.0003 MJ/m³, to within about 0.0002 from the k-points and their smearing. K is too near its error, so which direction is easier isn't settled.", "In meV per magnetic atom, the energy along a less that along c is made of +0.0003 from spin–orbit coupling in second variation and −0.0006 from the dipolar fields between the atoms (without a sample's shape). Half the change in each element's spin–orbit energy is Na +0.0001, Mn +0.0014, Ge −0.0010, F −0.0001. That splits what two elements cause together equally between them, and would add up to the first part if second order were exact.", "Orbital moments are means over a site's atoms, projected on orthogonalised (Löwdin) atomic orbitals, in second variation, and positive where parallel to the atom's spin.", "The anisotropy field 2|K|/M would be 0.0018 T, but no field, magnetic hardness or energy product is given as a value, since K's sign isn't settled.", "The elements' parts nearly cancel, so second variation may be far off a self-consistent result.", "The dipolar part is summed over the spin density of the run without spin–orbit coupling. It leaves out each atom's field on itself, taking an atom to be all the points that lie nearest to it. With touching spheres as the atoms, it would be +0.0002 meV per magnetic atom, in place of −0.0006.", "In its projected form, r²SCAN sees the spin density only along the direction that is being tested, so a tilt of the spins away from that direction has no exchange field.", "The finest k-mesh has 512 points, with a smearing of 0.05 eV. The directions are compared by their free energies at that smearing. The PAW data and the cutoff, of 627 eV, are the defaults of the DFT code.", "The remaining notes are on the crystal's structure and ground state.", "The magnetic order is undecided, since the lowest states are too close to rank with confidence.", "The gap depends on the order: in r²SCAN+U and on the same k-points, another state, with opposed spins and no net moment, has a gap that is 0.43 eV wider."]}, "run_times": {"this_property": ["r²SCAN single point (10 atoms, 4×4×4 k-mesh, spin-polarised): 12 s on 4 vCPUs (Intel Xeon).", "NumPy and SciPy, dipolar sum over the spin density: 6 s on 4 vCPUs (Intel Xeon).", "r²SCAN single point with force-theorem magnetic anisotropy, continued from the converged state (10 atoms, 4×4×4 k-mesh, 8×8×8 k-mesh for the non-self-consistent bands, spin-polarised): 81 s on 4 vCPUs (Intel Xeon).", "Together these used 6.6 vCPU-minutes."]}}